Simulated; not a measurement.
{"material": "amorphous Sn₅₃Ga₃₈Zn₉ oxide", "nominal_atomic_percent": {"Ga": 13.97, "O": 63.24, "Sn": 19.49, "Zn": 3.31}, "how_its_cells_were_made": "The learned potential PET-MAD-S 1.6 cooled 6 melts of about 100 atoms (starting temperature 3300 to 4000 K) at 72 to 88 K/ps, with its pressure corrected to DFT's, to 45% of their starting temperature, and then to 300 K in a few ps. VASP, in r²SCAN+rVV10 without spin, then relaxed each glass's atoms and volume at 0 K. Springs kept the hot anions from pairing. So fast a quench leaves more disorder than a real glass has, and the composition may really crystallise or unmix.", "cell": "Number 2 of 6. One cell's values scatter about the glass's.", "atoms_in_the_cell": {"Ga": 14, "O": 63, "Sn": 19, "Zn": 4}, "structure": {"method": "A learned potential's quench, last relaxed in r²SCAN+rVV10 by our DFT code.", "cubic_cell_side_angstrom": 10.663, "positions_angstrom": {"Ga": [[2.37, 2.08, 7.79], [9.65, 5.08, 0.68], [10.19, 2.09, 6.87], [8.08, 4.38, 6.22], [0.73, 8.14, 1.09], [7.93, 0.09, 6.12], [0.61, 4.91, 8.29], [5.64, 8.94, 4.65], [6.81, 8.29, 7.6], [2.67, 7.59, 5.06], [8.58, 6.01, 8.52], [8.85, 10.54, 8.95], [0.62, 10.18, 5.75], [5.76, 5.53, 10.26]], "O": [[9.7, 0.44, 6.18], [1.31, 1.43, 6.04], [5.13, 5.48, 8.55], [1.45, 6.65, 7.75], [0.11, 10.11, 3.97], [3.78, 8.57, 3.9], [9.96, 5.14, 9.52], [7.7, 6.85, 7.05], [2.36, 0.31, 8.34], [8.84, 3.24, 0.23], [10.63, 10.24, 8.65], [6.89, 1.57, 5.74], [3.29, 3.36, 6.65], [3.69, 8.17, 8.58], [6.52, 8.15, 9.46], [8.95, 4.87, 2.41], [5.96, 5.16, 2.93], [2.19, 4.9, 9.4], [7.6, 5.97, 10.38], [10.41, 8.5, 6.46], [1.44, 8.58, 10.09], [3.18, 4.04, 1.75], [10.28, 9.59, 1.61], [4.49, 1.51, 1.44], [1.19, 3.81, 4.07], [9.26, 7.75, 8.98], [3.51, 5.98, 3.64], [4.77, 10.45, 9.33], [0.71, 4.5, 1.28], [3.25, 2.47, 9.53], [7.77, 4.36, 8.04], [3.77, 6.43, 6.17], [7.53, 7.99, 2.02], [8.38, 9.97, 10.58], [8.53, 5.47, 4.83], [5.21, 10.63, 3.93], [4.05, 0.97, 6.36], [5.62, 3.75, 0.22], [2.41, 1.14, 3.41], [1.15, 1.61, 0.5], [1.96, 7.08, 1.91], [5.87, 2.37, 8.38], [5.37, 8.97, 6.54], [7.61, 9.95, 7.71], [9.88, 7.03, 0.88], [7.81, 0.19, 2.54], [9.28, 3.1, 5.63], [6.97, 1.44, 10.53], [4.4, 3.19, 4.22], [9.33, 7.54, 3.8], [2.17, 10.0, 1.54], [6.17, 4.28, 5.9], [4.6, 6.74, 0.39], [9.93, 1.94, 2.61], [0.74, 3.04, 7.99], [7.57, 9.52, 4.79], [6.21, 7.16, 4.43], [4.8, 9.15, 1.45], [9.95, 5.45, 7.0], [1.14, 6.59, 4.6], [6.9, 2.65, 2.69], [2.26, 9.16, 6.16], [8.92, 1.67, 8.34]], "Sn": [[7.72, 6.29, 3.15], [7.69, 2.88, 9.28], [4.99, 1.65, 10.11], [8.23, 8.0, 0.1], [0.41, 8.3, 8.4], [2.54, 2.53, 4.85], [9.98, 6.79, 5.53], [3.78, 9.92, 7.4], [5.28, 2.54, 6.46], [4.77, 8.62, 10.24], [2.05, 3.42, 0.2], [3.37, 6.18, 8.18], [3.81, 10.49, 2.56], [0.73, 0.57, 2.32], [8.24, 1.79, 1.47], [1.77, 5.33, 2.86], [5.05, 5.52, 4.79], [5.1, 3.43, 2.2], [8.93, 9.36, 3.17]], "Zn": [[1.44, 10.66, 10.03], [3.95, 7.36, 2.19], [9.78, 3.58, 3.77], [6.68, 1.14, 3.86]]}}, "density": {"method": "The volume that VASP's r²SCAN+rVV10 gave after the learned potential's quench.", "known_error": "It was 4% from the measured density (root mean square) in 45 oxide glasses and dense films.", "g_per_cm3": 6.16}, "thermal_conductivity": {"method": "Calculated by the harmonic theory of Allen and Feldman, in r²SCAN+rVV10 without spin, by our plane-wave PAW DFT code. That relaxed the cell's atoms again at its volume, to 0.003 eV/Å, and found its force constants by perturbation theory, at 500 eV and Γ. They were interpolated to 4×4×4 wavevectors, with the long-ranged forces of the Born charges. A mode's diffusivity sums its couplings to the others by the heat flux, and we gave that sum's delta function a Gaussian's standard deviation of 1.1 meV, which is four spacings of the lower half of the modes. The modes have Bose–Einstein statistics, and the structure is frozen at every temperature. Anharmonicity, the long free paths of sound waves, any electrons' heat and a film's interfaces are left out.", "known_error": "It usually reads low, and it failed its check on films. For about 55 bulk oxide glasses at room temperature, it gave a median 0.8 of the measured value, and 0.65 to 1.1 for eight in ten. About a quarter of those were measured as diffusivities, which we multiplied by our own heat capacities. For 19 oxide and nitride films the median was 0.8 too, but that range was 0.5 to 1.6, and it predicted the changes between one laboratory's films no better than assuming none. In–Zn and In–Ga–Zn oxides read 0.45 to 0.75, and no oxide of Hf or Zr could be checked. Other temperatures are nearly unchecked, and the cold values can be much lower still, as Si₃N₄'s was at 100 K.", "cautions": ["Some of these results are doubtful; see the notes after them."], "at_300_k_w_per_m_k": 0.882, "along_x_y_and_z_at_300_k_w_per_m_k": [0.83, 0.901, 0.916], "by_temperature_w_per_m_k": {"100 K": 0.482, "150 K": 0.642, "200 K": 0.751, "250 K": 0.828, "300 K": 0.882, "400 K": 0.95, "500 K": 0.987, "600 K": 1.01}, "notes_on_the_results": {"cautions": ["In this cell, some interpolated modes away from Γ are imaginary, and are left out."]}}, "dielectric_response": {"method": "Perturbation theory in r²SCAN+rVV10 by our DFT code, on a shifted 2×2×2 mesh, with the ions' part from the harmonic modes at Γ. One soft mode can dominate that part in a cell.", "known_error": "These weren't themselves checked against measurements. In 356 oxide cells both constants were a median 2% above those of a method in VASP, whose static constant erred by about 25% against measured oxides. That one was 1.6 to 1.8 times too high for five of nine films with much La or Zr, and only 0.4 to 0.6 of the four highest measured constants, those of Nb₂O₅, SrTa₂O₆, LaLuO₃ and a bismuth borate.", "electronic_dielectric_constant": 4.13, "static_dielectric_constant": 13.8, "mean_born_charges_e": {"Ga": 3.1, "O": -2.06, "Sn": 4.07, "Zn": 2.22}}, "run_times": ["r²SCAN+rVV10 relaxation, perturbation theory with a field and Allen–Feldman sums in our DFT code (100 atoms): 616 s on 16 vCPUs (AMD EPYC)."]}